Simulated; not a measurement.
{"molecule": "Mo(EtCp)(CO)(NO)", "what": "The cross section and rate for the ionisation of carbonyl(ethylcyclopentadienyl)(nitrosyl)molybdenum by electrons, with its polarisability, in the gas", "formula": "C8H9MoNO2", "ligands": {"EtCp": "ethylcyclopentadienyl", "CO": "carbonyl", "NO": "nitrosyl"}, "about": "Each species is calculated as one molecule in vacuum, in its lowest form found. Molecules are chosen to fill series, and some have never been made.", "series": ["The ions of Mo(CO)(NO)X, in the gas", "The ions of Mo(EtCp)(CO)ₙ(NO), in the gas"], "method": {"structure": "The lowest form found of the neutral, a singlet, from starts that the learned potential OrbMol-v2 proposed. It was relaxed in ωB97X-D3(BJ), in PySCF.", "cross_section": "The binary-encounter-Bethe (BEB) model of Kim and Rudd (Phys. Rev. A 50, 3954), a formula with no fitted constant, on the binding and kinetic energies of Hartree–Fock orbitals from PySCF 2.15.1. Those are in def2-TZVP. The level with the largest share (57%) of the orbital that ωB97X-D3(BJ)'s ion lacks is moved to ωB97M-V's vertical ionisation energy, as is any that lies above that, and the others keep Hartree–Fock's energies, which are often too deep. The rates depend strongly on those levels, so they're rougher than the peak. It's the total over all the ions that a collision gives, but leaves out excitation followed by autoionisation. Orbitals of like energies are listed together. Atoms beyond Ne have that basis uncontracted, and SBKJC core potentials, after Huo and Kim (Chem. Phys. Lett. 319, 576). Ionisation from those cores is left out.", "on_G₀W₀'s_levels": "The same sum, on ωB97X-D3(BJ)'s orbitals in that basis, with their binding energies from PySCF's G₀W₀ (density-fitted, by analytic continuation), and with no level moved. Each estimates a band of the photoelectron spectrum, without spin–orbit coupling, though beyond about 20 eV a real band often breaks up into satellites. Levels that DFT puts deeper than 40 eV only keep DFT's energies, and are marked so. A level's make-up is Löwdin's, in the free atoms' orbitals.", "dipole_and_polarisability": "ωB97M-V without its VV10 term, in PySCF, with all electrons in x2c-TZVPPall and diffuse functions. The polarisability is the electronic part alone, from the dipole in small static fields."}, "checks_against_measurements": ["On 1 measured peak cross section of a transition metal's compound, BEB on Hartree–Fock's levels is off by 0.30 Å² (2.0%), but that is too few to judge. BEB on G₀W₀'s levels is off by 9.7%.", "The rates, and the cross sections away from the peak, aren't checked.", "On 23 measured first photoelectron bands of transition metals' compounds (mostly closed shells), G₀W₀ is off by a mean of 0.25 eV (2.6%) and at most 0.7 eV, which passes the limit of 5% that was set beforehand. Their deeper levels aren't checked.", "On 16 measured polarisabilities (of hydrides, halides, three metallocenes and OsO4), ωB97M-V is off by a mean of 0.31 Å³ (3.6%), which passes the limit of 6% that was set beforehand, as do its trends. It had no case like this one, so this counts as unchecked."], "doubts": ["Some of these results are doubtful; see the notes after them."], "vertical_ionisation_energy_eV": {"ωB97M-V": 7.07, "PBE0-D3(BJ)": 7.05, "r²SCAN-D4": 7.04, "B2GP-PLYP-D3(BJ)": 7.97}, "Hartree–Fock_orbitals_[binding_eV,kinetic_eV,electrons]": [[8.2, 45.6, 2, "moved to the ionisation energy"], [8.6, 49.4, 4], [10.0, 35.9, 2], [10.3, 35.0, 2], [13.5, 31.9, 4], [13.7, 35.1, 2], [14.8, 30.6, 2], [15.0, 35.6, 2], [15.5, 34.5, 4], [16.1, 32.3, 2], [16.4, 52.4, 2], [16.5, 40.3, 2], [17.0, 48.3, 4], [17.4, 40.5, 2], [17.6, 48.3, 2], [18.3, 64.5, 2], [19.1, 31.2, 2], [20.3, 32.3, 2], [20.8, 36.0, 2], [21.4, 67.0, 2], [23.3, 36.0, 2], [24.8, 73.0, 2], [26.3, 40.2, 2], [26.9, 41.1, 2], [28.9, 36.7, 2], [32.5, 38.7, 2], [40.6, 75.7, 4], [50.6, 49.2, 6], [81.7, 32.6, 2], [306.5, 435.9, 16], [427.4, 602.3, 2], [560.8, 794.5, 4]], "BEB_cross_section_Å²": {"8 eV": 0.218, "10 eV": 1.09, "12 eV": 2.52, "15 eV": 4.7, "20 eV": 9.5, "30 eV": 17.4, "50 eV": 24.3, "70 eV": 26.1, "100 eV": 25.8, "200 eV": 20.9, "500 eV": 12.5, "1000 eV": 7.65}, "its_peak": {"eV": 78, "Å²": 26.2}, "BEB_rate_coefficient_for_Maxwellian_electrons_m³_per_s": {"kT = 2 eV": {"value": 1.4e-15, "with_the_methods'_highest_and_lowest_ionisation_energies": [1.1e-15, 1.4e-15]}, "kT = 3 eV": {"value": 7.7e-15, "with_the_methods'_highest_and_lowest_ionisation_energies": [6.6e-15, 7.8e-15]}, "kT = 5 eV": {"value": 4e-14, "with_the_methods'_highest_and_lowest_ionisation_energies": [3.6e-14, 4e-14]}, "kT = 10 eV": {"value": 1.8e-13, "with_the_methods'_highest_and_lowest_ionisation_energies": [1.8e-13, 1.8e-13]}}, "on_G₀W₀'s_levels": {"G₀W₀_levels_[binding_eV,kinetic_eV,electrons,make-up]": [[7.1, 46.1, 2, "61% Mo 4d, 21% C 2p"], [7.9, 54.0, 2, "44% Mo 4d, 32% O 2p"], [8.1, 53.2, 2, "48% Mo 4d, 32% O 2p"], [9.6, 36.8, 2, "68% C 2p, 20% Mo 4d"], [9.8, 35.6, 2, "74% C 2p"], [12.6, 33.8, 6, "69% C 2p, 28% H 1s"], [13.5, 36.0, 4, "74% C 2p"], [14.1, 35.3, 4, "72% C 2p, 21% H 1s"], [14.6, 39.5, 4, "52% C 2p"], [14.7, 50.3, 6, "51% O 2p, 24% C 2p"], [15.2, 43.1, 2, "34% O 2p, 26% C 2p"], [15.4, 41.4, 2, "33% C 2p, 28% O 2p"], [15.8, 63.3, 2, "41% O 2p"], [17.2, 33.1, 2, "59% C 2p, 21% H 1s"], [18.0, 65.6, 2, "45% O 2p, 22% C 2s"], [18.1, 32.0, 2, "51% C 2p, 24% H 1s"], [18.5, 36.7, 2, "49% C 2p, 24% C 2s"], [20.6, 37.3, 2, "37% C 2s, 31% C 2p"], [20.6, 73.8, 2, "35% N 2s, 22% O 2s"], [22.8, 41.5, 4, "52% C 2s, 29% C 2p"], [24.9, 37.5, 2, "60% C 2s, 20% C 2p"], [27.3, 39.3, 2, "63% C 2s, 23% C 2p"], [33.5, 78.1, 2, "58% O 2s"], [34.3, 75.8, 2, "47% O 2s, 26% N 2s"], [45.0, 49.3, 6, "96% Mo 4p", "DFT's"], [71.9, 32.9, 2, "94% Mo 4s", "DFT's"], [280.4, 435.5, 16, "99% C 1s", "DFT's"], [395.5, 601.4, 2, "100% N 1s", "DFT's"], [524.2, 793.7, 4, "100% O 1s", "DFT's"]], "BEB_cross_section_Å²": {"8 eV": 0.222, "10 eV": 1.41, "12 eV": 2.98, "15 eV": 5.86, "20 eV": 12.1, "30 eV": 21.2, "50 eV": 28.7, "70 eV": 30.4, "100 eV": 29.7, "200 eV": 23.8, "500 eV": 14.1, "1000 eV": 8.61}, "its_peak": {"eV": 76, "Å²": 30.4}, "BEB_rate_coefficient_for_Maxwellian_electrons_m³_per_s": {"kT = 2 eV": 1.7e-15, "kT = 3 eV": 9.6e-15, "kT = 5 eV": 4.9e-14, "kT = 10 eV": 2.2e-13}, "agreement": "Its first level, at 7.11 eV, is 1% above ωB97M-V's vertical ionisation energy. Its peak is 16% above that on Hartree–Fock's levels, and its rate at kT = 3 eV is 25% above theirs."}, "in_ωB97M-V": {"dipole_moment_D": 3.94, "mean_polarisability_Å³": 21.7}, "atoms_in_ωB97X-D3(BJ)_Å": "Mo 0.000 0.000 0.000; C 2.202 0.552 -0.576; C 1.250 1.221 -1.432; C 1.200 1.133 -2.935; C -0.167 1.458 -3.533; C 0.508 2.112 -0.592; C 0.987 2.000 0.755; C 2.024 1.030 0.747; H 2.944 -0.176 -0.904; H 1.510 0.120 -3.238; H 1.960 1.822 -3.345; H -0.150 1.344 -4.628; H -0.467 2.495 -3.314; H -0.942 0.790 -3.128; H -0.283 2.783 -0.925; H 0.639 2.569 1.615; H 2.576 0.688 1.625; C -0.164 -1.408 -1.364; O -0.228 -2.105 -2.280; N -1.741 0.332 -0.053; O -2.848 0.704 -0.178", "notes_on_the_results": {"doubts": ["The double hybrid lies 0.90 eV outside the other functionals' range for the vertical ionisation energy. Either side may be wrong, as where one determinant describes a species badly.", "In the reference determinant of B2GP-PLYP-D3(BJ), Mo(EtCp)(CO)(NO)⁺ at the neutral's structure is a mixture of spins (⟨S²⟩ is 1.54, against 0.75 for a pure doublet), which makes B2GP-PLYP-D3(BJ) less sure."]}, "run_times": ["ωB97X-D3(BJ) relaxations of a neutral species, with its vibrations, and its single points in four functionals and with spin–orbit coupling, and its ions at that structure, its Hartree–Fock orbitals and its dipole in small fields, in PySCF (21 atoms): 3,023 s on 16 vCPUs (AMD EPYC).", "ωB97X-D3(BJ) single points of a neutral and its cation, with the neutral's Hartree–Fock orbitals and G0W0 levels, in PySCF (21 atoms): 238 s on 16 vCPUs (Intel Xeon)."]}